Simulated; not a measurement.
{"formula": "Ba3Pb2(BO3)3Cl", "space_group": "C222_1", "property": "Bader charges", "method": {"name": "r²SCAN, with Bader's analysis of the density", "program": "our DFT code", "known_error": "In our tests on over 100 crystals, our DFT code's and VASP's mean charges of an element differed by 0.01 e in the median, and by about 0.3 e at most, in perchlorates, where our DFT code's match a calculation with all the electrons."}, "notes": ["Sites are numbered by element in the order of the structure's list, and are given only where an element's atoms differ by 0.05 e or more.", "A Bader charge is not an oxidation state: in a salt it's usually smaller, and in an alloy it also counts how the atoms share the space.", "Our own script averages the atoms' charges, and gives any maximum of the density on a bond between two like atoms of a non-metal or metalloid to those atoms.", "The values leave out spin–orbit coupling.", "The remaining notes are on the crystal's structure and ground state.", "The gap in r²SCAN is typically 20 to 30% too narrow, by our tests.", "With spin–orbit coupling a gap in r²SCAN is usually too narrow, so it needn't be nearer the real one than the gap without."], "structure": {"cell": {"a": 10.508, "b": 14.358, "c": 7.968}, "sites": [["Ba", "4a", 0.2347, 0, 0], ["Ba", "4b", 0, 0.3484, 0.25], ["Ba", "4b", 0, 0.6437, 0.25], ["Pb", "8c", 0.1468, 0.1206, 0.4227], ["B", "4a", 0.6241, 0, 0], ["B", "8c", 0.2093, 0.2166, 0.0429], ["O", "4a", 0.493, 0, 0], ["O", "8c", 0.1331, 0.1623, 0.1448], ["O", "8c", 0.163, 0.3016, 0.9888], ["O", "8c", 0.1714, 0.3129, 0.4953], ["O", "8c", 0.1883, 0.4917, 0.8482], ["Cl", "4b", 0, 0.9421, 0.25]], "relaxed_in": "r²SCAN", "starting_structure": "a measured one from the Crystallography Open Database"}, "values": {"mean_charges_e": {"Ba": 1.64, "Pb": 1.37, "B": 2.39, "O": -1.56, "Cl": -0.79}, "charges_of_unlike_sites_e": {"O1": -1.59, "O2": -1.54, "O3": -1.54, "O4": -1.59, "O5": -1.55}, "mean_basin_volumes_Å3": {"Ba": 24.3, "Pb": 22.8, "B": 1.7, "O": 16.1, "Cl": 31.9}}, "ground_state": {"method": "r²SCAN", "program": "our DFT code", "energy_above_hull_meV_per_atom": 0, "magnetic_order": "none"}, "run_times": {"this_property": ["Our DFT code, r²SCAN single point with Bader charges (36 atoms, 72 k-points): 41 s on 16 vCPUs (AMD EPYC)."]}}